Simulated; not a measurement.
{"formula": "Rh2PdSb", "space_group": "P4/mmm", "property": "electric field gradients and quadrupole couplings", "method": {"name": "r²SCAN", "program": "our DFT code", "known_error": "In our tests on 74 crystals, 83 quadrupole couplings of various elements lay typically 10% from the measured ones, and within 25% four times in five, though small ones can be far off."}, "notes": ["The gradients are for atoms at rest. Vzz is the tensor's principal value of largest size. A coupling is the size of eQVzz/h, for the isotope's tabulated quadrupole moment Q (Stone, IAEA, INDC(NDS)-0833, 2021).", "Spin–orbit coupling is left out, which can move the gradients at and beside Sb. In our tests it moved some heavy elements' by next to nothing, and Bi's in Bi₂Se₃ by over half.", "The gradient at Pd is what is left of large parts that cancel. In our repeats of gradients over 0.3 × 10²¹ V/m² that passed our other checks, our DFT code's and VASP's sizes differed by over a quarter at 3 of 36 sites of Pd and 12 of 55 of Pt."], "caution": "Some of these results are doubtful; see the notes after them.", "values": {"sites": {"Rh": {"Vzz_1e21_V_per_m2": -6.53, "asymmetry": 0.07}, "Pd": {"Vzz_1e21_V_per_m2": -6.17, "asymmetry": 0.0, "isotope": "105Pd", "quadrupole_coupling_size_MHz": 98.5, "highest_NQR_line_MHz": 29.6}, "Sb": {"Vzz_1e21_V_per_m2": -4.22, "asymmetry": 0.0, "Vzz_axis": "along c", "isotope": "121Sb", "quadrupole_coupling_size_MHz": 55.4, "highest_NQR_line_MHz": 16.6}}}, "structure": {"cell": {"a": 4.021, "c": 3.821}, "sites": [["Rh", "2e", 0, 0.5, 0.5], ["Pd", "1a", 0, 0, 0], ["Sb", "1c", 0.5, 0.5, 0]], "relaxed_in": "r²SCAN", "starting_structure": "a calculated one from the Alexandria database"}, "ground_state": {"method": "r²SCAN", "program": "our DFT code", "energy_above_hull_meV_per_atom": 81, "magnetic_order": "none"}, "notes_on_the_results": {"notes": ["By Löwdin's projections, Sb's p orbital along the axis of Vzz holds 1.03 electrons, and the two across it 1.03 each on average. These counts move charge from anions to cations, so they compare only between sites with like neighbours, and to about 0.03 electron. In our tests an imbalance of under 0.2 electron followed the gradient poorly.", "At Rh and Pd, a coarser mesh of k-points may change the gradient by up to a quarter, or by 0.04 × 10²¹ V/m² where it is small."]}, "run_times": {"this_property": ["Our DFT code, r²SCAN single point with electric field gradients (4 atoms, 15,680 k-points): 25 s on 16 vCPUs (Intel Xeon).", "Our DFT code, r²SCAN single point with electric field gradients (4 atoms, 6,000 k-points): 43 s on 4 vCPUs (Intel Xeon).", "Our DFT code, r²SCAN single point (4 atoms, 3,528 k-points): 29 s on 4 vCPUs (Intel Xeon).", "Together these used 11 vCPU-minutes."]}}